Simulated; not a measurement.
{"formula": "RbPdF3", "space_group": "Pm-3m", "property": "band gap and magnetic moments under pressure", "method": {"name": "r²SCAN, from cells of slightly less and more volume with the shape and atoms relaxed, at 0 K", "program": "dft", "known_error": "In our tests of r²SCAN on nine mostly stiff crystals without moments, the gap's dE/d ln V was on average 1.0 eV from the measured one and its dE/dP 7 meV per GPa, though a soft crystal's error per GPa can be many times that, and those tests say nothing of a magnet's slopes."}, "notes": ["The remaining notes are on the crystal's structure and ground state.", "r²SCAN can choose the wrong magnetic order, or give one to a crystal that really has none."], "caution": "Some of these results are doubtful; see the notes after them.", "values": {"gap_slope_with_pressure_meV_per_GPa": -11.3, "gap_slope_with_log_volume_eV": 0.85, "least_direct_gap_slope_with_log_volume_eV": -1.23, "log_moment_slope_with_log_volume": 0.4, "hydrostatic_bulk_modulus_GPa": 75.1}, "structure": {"cell": {"a": 4.3}, "sites": [["Rb", "1a", 0, 0, 0], ["Pd", "1b", 0.5, 0.5, 0.5], ["F", "3c", 0, 0.5, 0.5]], "relaxed_in": "r²SCAN", "starting_structure": "a calculated one from the Materials Project"}, "ground_state": {"method": "r²SCAN", "program": "dft", "energy_above_hull_meV_per_atom": 0, "band_gap_eV": 1.86, "magnetic_order": "antiferromagnetic"}, "notes_on_the_results": {"notes": ["With 2% less and more volume (steps of 0.02 in ln V), and the shape and atoms relaxed, in the same magnetic order, the pressure changes by +1.58 and −1.43 GPa, which is a bulk modulus of 75.1 GPa.", "The r²SCAN gap changes by −18 meV when squeezed and by +16 meV when stretched, so dE/d ln V is 0.85 eV and dE/dP is −11.3 meV per GPa.", "The least direct gap changes by +25 meV when squeezed and by −24 meV when stretched, so its dE/d ln V is −1.23 eV and its dE/dP is 16.4 meV per GPa.", "The integral of the spin density's size, which is 0.31 μB per atom, changes by −0.82% when squeezed and by +0.77% when stretched, so d ln m/d ln V is 0.40.", "A slope of under 1 eV in the volume is within the method's error, so even its sign is unsure.", "The remaining notes are on the crystal's structure and ground state.", "Learned potentials relaxed some other structures of this formula and put them higher, and DFT didn't calculate them, so one may still be lower.", "Without a U, the gap in r²SCAN of a compound with moments on an open d shell can be several times too narrow."]}, "run_times": {"this_property": ["r²SCAN relaxation in a fixed cell, 3 runs (10 atoms, 6×6×6 k-mesh, spin-polarised, 1 step): 5 to 8 s each on 16 vCPUs (AMD EPYC), summing to 19 s.", "r²SCAN single point with band energies, 3 runs (10 atoms, 6×6×6 k-mesh, bands at 22 k-points, spin-polarised): 14 to 15 s each on 4 vCPUs (AMD EPYC), summing to 44 s.", "Together these used 8.0 vCPU-minutes."]}}